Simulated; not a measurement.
{"formula": "Hf2Mn4Al3C3", "space_group": "C2/c", "property": "orbital make-up of the electronic states", "method": {"name": "r²SCAN, with Löwdin's projections of the states", "program": "our DFT code", "known_error": "In our tests on 61 crystals, our DFT code and VASP agreed within 0.05 eV on a centre and 1 point on a share nine times in ten, but another choice of orbitals often changes a share by 10 to 60% of itself, and typically moves a centre by 0.1 eV, or by 0.3 for an early metal's d and 0.7 for a metal's p."}, "notes": ["Our DFT code projects the states on free atoms' orbitals, made orthogonal by Löwdin's method, and our own script averages over energy, so counts and shares are approximate.", "A shell's centre is the mean energy of the middle 80% of its filled states, over all its element's atoms, and its marks are the means around their 10% and 90% points. Its count includes its share of the bonds, so a formally empty shell has one too.", "Energies are from the Fermi level, and states are counted down to −12 eV, or −17 for Hf 5d, Al 3p and C 2p. A shell may have gaps between its marks, so its centre is a mean and needn't be a level. Weight in a distant band can pull a mark far out, and the centre too.", "Densities of states are of both spins, and are converged to about 5%, except beside narrow peaks and in dips. Those at the Fermi level are averaged over about 0.1 eV, so beside a steep edge they take in its tail.", "The rest of the states lies in shells that aren't named, such as most elements' outer s, or in no orbital, as between the atoms. Most metals' empty p shells aren't projected on, so their neighbours' counts and shares take in part of that weight.", "These states are calculated without spin–orbit coupling, which would split Hf 5d.", "The remaining notes are on the crystal's structure and ground state.", "r²SCAN can give a metal moments that are too large, or that the real one lacks, and can choose the wrong order."], "values": {"filled_shells": {"Hf 5d": {"electrons_per_atom": 3.0, "centre_eV": -3.17, "lower_mark_eV": null, "upper_mark_eV": -0.6}, "Mn 3d": {"electrons_per_atom": 5.7, "centre_eV": -2.61, "lower_mark_eV": -5.2, "upper_mark_eV": -0.6}, "Al 3p": {"electrons_per_atom": 2.5, "centre_eV": -3.73, "lower_mark_eV": -7.7, "upper_mark_eV": -1.2}, "C 2p": {"electrons_per_atom": 3.4, "centre_eV": -4.38, "lower_mark_eV": -6.2, "upper_mark_eV": -1.6}}, "states_at_the_fermi_level_per_eV_per_atom": 0.39, "mean_states_per_eV_per_atom_in_ranges_from_the_fermi_level": {"−1.5 to 0 eV": 0.62, "−0.3 to 0 eV": 0.41, "0 to 0.3 eV": 0.43, "0 to 1.5 eV": 0.41}, "shares_at_the_fermi_level_percent": {"Mn 3d": 55, "Hf 5d": 21, "Al 3p": 9, "C 2p": 8, "the rest": 7}, "states_at_the_fermi_level_per_eV_per_atom_of_its_element": {"Hf 5d": 0.5, "Mn 3d": 0.65, "Al 3p": 0.15, "C 2p": 0.12}}, "structure": {"cell": {"a": 8.972, "b": 5.21, "c": 13.161, "beta": 103.31}, "sites": [["Hf", "8f", 0.0459, 0.0834, 0.8875], ["Mn", "8f", 0.1086, 0.4132, 0.0784], ["Mn", "8f", 0.2263, 0.417, 0.4216], ["Al", "4e", 0, 0.4302, 0.25], ["Al", "8f", 0.2431, 0.1594, 0.2496], ["C", "4c", 0.25, 0.25, 0], ["C", "8f", 0.0857, 0.2574, 0.5]], "relaxed_in": "r²SCAN", "starting_structure": "a calculated one from the Open Quantum Materials Database"}, "ground_state": {"method": "r²SCAN", "program": "our DFT code", "energy_above_hull_meV_per_atom": 104, "magnetic_order": "ferrimagnetic"}, "notes_on_the_results": {"notes": ["Part of Hf 5d lies far down, among the s bands, which pull its lower mark down to −8.7 eV, so that isn't given as a value.", "Within 1.5 eV of the Fermi level the density of states, per eV and atom and averaged over about 0.1 eV, is highest (0.77) at −0.85 eV. Within 1.5 eV of the Fermi level it is lowest (0.31) at +0.70 eV.", "The remaining notes are on the crystal's structure and ground state.", "Its opposed Mn moments are equal, as in an antiferromagnet, and it counts as ferrimagnetic only because no symmetry relates their sites."]}, "run_times": {"this_property": ["Our DFT code, r²SCAN single point with density of states (24 atoms, 8×8×8 k-mesh, 15×15×15 k-mesh for the density of states, spin-polarised): 16 min on 16 vCPUs (Intel Xeon)."]}}